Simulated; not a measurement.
{"formula": "Ca2Au2InGa3", "space_group": "Cm", "property": "plasma frequency and Fermi velocity", "method": {"name": "r²SCAN", "program": "Our DFT code and BoltzTraP2 26.3.1", "known_error": "In our tests on 28 metals, its plasma frequencies missed the measured ones by 13% in the median and were mostly too high, most of all in the magnets Fe and FeSn, at 1.7 and 2.6 times the measured."}, "notes": ["BoltzTraP2 interpolated the bands from 896 irreducible k-points. The sums over the Fermi surface are at 300 K, without spin–orbit coupling. The plasma frequency is Drude's, unscreened. All electrons are taken to have one mean free path λ, which isn't calculated. Correlations that make electrons heavier are left out."], "structure": {"cell": {"a": 10.442, "b": 4.509, "c": 6.995, "beta": 91.2}, "sites": [["Ca", "2a", 0, 0, 0], ["Ca", "2a", 0.1717, 0, 0.5258], ["Au", "2a", 0.2869, 0, 0.006], ["Au", "2a", 0.8776, 0, 0.5388], ["In", "2a", 0.4611, 0, 0.32], ["Ga", "2a", 0.4586, 0, 0.7173], ["Ga", "2a", 0.7075, 0, 0.8293], ["Ga", "2a", 0.7255, 0, 0.2138]], "relaxed_in": "r²SCAN", "starting_structure": "a calculated one from the Open Quantum Materials Database"}, "values": {"plasma_frequency_eV": 4.54, "rms_fermi_velocity_1e5_m_per_s": 7.72, "resistivity_times_mean_free_path_1e-16_ohm_m2": 19.7, "lowest_plasma_frequency_eV": 3.88, "highest_plasma_frequency_eV": 5.22, "resistivity_times_mean_free_path_along_best_axis_1e-16_ohm_m2": 14.8, "resistivity_times_mean_free_path_along_worst_axis_1e-16_ohm_m2": 26.6}, "ground_state": {"method": "r²SCAN", "program": "our DFT code", "energy_above_hull_meV_per_atom": 16, "magnetic_order": "none"}, "repeats": [{"of": "a sum over the Fermi surface", "report": ["Fermi surface at 300 K, on the structure that our DFT code relaxed, by BoltzTraP2 on VASP's bands in r²SCAN without spin–orbit coupling.", "The plasma frequency is 5.22 eV along b, 4.41 at 9° from the normal to the bc plane and 3.89 at 9° from c, with a root mean square of 4.54. The root-mean-square velocity is 7.73 × 10⁵ m/s. On its own k-mesh and at 300 K, this sum has 0.27 states per eV and atom at the Fermi level.", "With one mean free path for all electrons, the resistivity times that path is 14.9 × 10⁻¹⁶ Ω m² along b, 20.9 at 7° from the normal to the bc plane and 26.6 at 7° from c, with a harmonic mean of 19.6.", "Each run chooses its own uniform k-mesh, which here has 3,402 points, so part of any difference from another run may be the mesh's."], "run_times": {"this_calculation": ["BoltzTraP2, band interpolation and Boltzmann transport, 3 runs (8 atoms): from 9 s (4 bands, 138 irreducible k-points) to 14 s (5 bands, 368 irreducible k-points) on 4 vCPUs (AMD EPYC), summing to 33 s."]}}], "notes_on_the_results": {"notes": ["The plasma frequency is 5.22 eV along b, 4.40 at 9° from the normal to the bc plane and 3.88 at 9° from c, with a root mean square of 4.54. On their own k-mesh, these sums have 0.27 states per eV and atom at the Fermi level.", "The resistivity times λ is 14.8 × 10⁻¹⁶ Ω m² along b, 21.0 at 7° from the normal to the bc plane and 26.6 at 7° from c, with a harmonic mean of 19.7."]}, "run_times": {"this_property": ["Our DFT code, r²SCAN single point with band energies, 5 runs (8 atoms, 288 k-points): from 14 s (bands at 138 k-points) to 31 s (bands at 896 k-points) on 16 vCPUs (AMD EPYC), summing to 2.1 min.", "BoltzTraP2, band interpolation and Boltzmann transport, 3 runs (8 atoms): from 10 s (4 bands, 138 irreducible k-points) to 12 s (5 bands, 896 irreducible k-points) on 4 vCPUs (AMD EPYC), summing to 33 s.", "Together these used 36 vCPU-minutes."]}}